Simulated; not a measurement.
{"formula": "Ni2RuRh", "space_group": "Cm", "property": "Mössbauer parameters", "of": {"nucleus": "99Ru"}, "method": {"name": "r²SCAN", "program": "dft", "known_error": "In our tests its isomer shifts missed 11 measured ones by 0.06 mm/s on average, of a range of 1.9."}, "notes": ["The parameters are for atoms at rest. Velocities are for the γ ray of 89.4 keV. The coupling is eQVzz, for the excited level's tabulated quadrupole moment Q of +231 mb (Stone, IAEA, INDC(NDS)-0833, 2021).", "The hyperfine field rests on the calculated magnetic order, leaves out its orbital and dipolar parts, which can be as large, and isn't given as a value. In our tests on two oxides, with parallel spins, it was 0.9 and 2.9 times the measured one.", "The isomer shift is against Ru metal, from the density at the nucleus by a straight line that is fitted to the measured shifts of 11 sites. Four of those are complex ions, which we calculated in salts of our own choice. We haven't compared this nucleus's calculated couplings with measured ones.", "The gradients are those of the magnetic state, whose order, uneven filling of the orbitals or slight distortion can give a site a gradient or an asymmetry that the structure's symmetry forbids."], "caution": "The crystal's structure or ground state is in some doubt; see the notes after the results.", "structure": {"cell": {"a": 8.586, "b": 2.617, "c": 4.387, "beta": 100.52}, "sites": [["Ni", "2a", 0, 0, 0], ["Ni", "2a", 0.2542, 0, 0.769], ["Ru", "2a", 0.5047, 0, 0.5115], ["Rh", "2a", 0.7525, 0, 0.266]], "relaxed_in": "r²SCAN", "starting_structure": "a calculated one from the Alexandria database"}, "values": {"sites": {"Ru": {"isomer_shift_mm_per_s": 0.04, "quadrupole_coupling_mm_per_s": 0.15, "Vzz_1e21_V_per_m2": 1.87, "asymmetry": 0.13, "Vzz_axis": "at 74° to its shortest bond (to Ni)", "contact_hyperfine_field_T": null}}}, "ground_state": {"method": "r²SCAN", "program": "dft", "energy_above_hull_meV_per_atom": 94, "magnetic_order": "antiferromagnetic", "kind_of_order_is_decided_in_this_method": false}, "notes_on_the_results": {"notes": ["At Ru the calculation gives a contact hyperfine field of size 1.8 T.", "By Löwdin's projections, Ru's d orbitals hold 7.28 electrons, and dxy + dx²−y² − (dxz + dyz)/2 − dz² is +0.09, with z along the axis of Vzz. These counts move charge from anions to cations, so they compare only between sites with like neighbours, and to about 0.03 electron. A positive imbalance makes Vzz more positive, but uneven p orbitals, which aren't counted, often outweigh it.", "The remaining notes are on the crystal's structure and ground state.", "The magnetic order is undecided, since the lowest states are too close to rank with confidence. Only some starts reach its moments, and DFT often gives such a metal moments that the real one lacks, so this one's may not be real."]}, "run_times": {"this_property": ["r²SCAN single point with electric field gradients, 2 runs (8 atoms, spin-polarised): 1.8 min (1,980 k-points) and 2.8 min (4,096 k-points) on 16 vCPUs (AMD EPYC).", "r²SCAN single point (8 atoms, 2,250 k-points, spin-polarised): 3.8 min on 16 vCPUs (Intel Xeon).", "Together these used 2.2 vCPU-hours."]}}